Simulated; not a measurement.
{"material": "amorphous Sn₀.₆Nb₀.₄O₁.₃₄N₀.₅₇ on Si", "family": "amorphous insulators on silicon, germanium and other cubic channels", "design": {"channel": "Si", "host": "Sn", "guest": "Nb", "share": 0.4, "nitrogen": 0.3}, "what": "one periodic stack of amorphous Sn₀.₆Nb₀.₄O₁.₃₄N₀.₅₇ and Si(001), with two interfaces", "formula": "Nb17Sn25N29O65Si88", "method": "A stack is periodic, with two abrupt interfaces on Si(001), and has no native oxide, interlayer, hydrogen or fixed charge. The insulator has just enough extra anions to take the electrons of the faces' cut bonds. The insulator was melted and quenched between the faces by the learned potential PET-MAD, with every mass set to 25 u, under restraints that keep the channel whole, its back bonds free of anions, the anions apart and the film unpolarised. Then r²SCAN relaxed it for up to about eight steps at one k-point, with the channel's inner planes held, and lined up the two sides by the potentials at their atoms. The insulator's edges are medians over 5 cells of the glass alone, which PET-MAD quenched and r²SCAN relaxed. They are from PBE0 with 1/ε∞ of exact exchange, in one snapshot of PET-MAD's zero-point and 300 K vibrations. The channel's edges are HSE06's at r²SCAN's lattice, with the valence edge raised as spin–orbit coupling raises r²SCAN's. The code is our DFT code, but for the channel's lattice and spin–orbit shift and the glass's ε∞, which are VASP's.", "check_against_measurements": {"summary": "This method failed its check, against internal photoemission from one group on 12 channels and photoemission from seven groups on silicon. Between channels, a change in the insulator's conduction edge over the channel's valence edge was 0.68 eV off (root mean square), where 0.5 was allowed and predicting no change gives 0.70. A change of insulator was 0.69 eV off for electrons, against 0.64, and 0.87 for holes, against 0.92. Without silica, both were about twice as far off as predicting no change. Against internal photoemission, the conduction edges of insulators other than silica lay 0.5 eV too low on silicon, on average, and 0.5 eV too high on germanium. Barriers for holes were 0.7 eV too high on average, and Al₂O₃'s and HfO₂'s on silicon 0.9 to 2.3 eV too high. Nine of the alloy channels weren't compared, SiGe among them. The channel's gap, which the barrier for electrons subtracts, is unchecked, as are the density, the permittivity and the bonds.", "properties": {}}, "caveats": ["The potential feels no long-range field, and it sets where the ions near the interface end up, and so the interface's dipole. Melting eight pairs again in r²SCAN moved their mean barriers by up to 0.7 eV, and the standard errors leave that out.", "A stack has a gap if r²SCAN gives it over 0.3 eV at its one k-point. The others are averaged in, and the mean is unsound if they are the majority.", "By our own rule, a cell is partly crystallised if its cations' strongest Bragg peak is over half a perfect crystal's. Glassy ones have 0.15 to 0.4 of it, and some lie between.", "The hybrid's gaps of these glasses can miss those of real films by about 2 eV either way. Silica's is 9.9 eV against a measured 8.9 (Afanas'ev and Stesmans, 2000)."], "this_stack": {"electron_barrier_ev": -0.097, "hole_barrier_ev": 1.944, "r2scan_gap_at_one_k_point_ev": 0.318}, "mean_of_all_stacks": {"electron_barrier_ev": null, "hole_barrier_ev": null, "percent_with_a_gap": 30.0}, "partly_crystallised": false, "strongest_bragg_peak_of_the_cations": 0.294, "mean_atom_of_the_channel_faces": {"bonds_to_insulator_anions": 2.125, "bonds_to_insulator_cations": 0.0, "bonds_along_the_face": 0.0, "share_with_under_four_bonds": 0.062}, "largest_force_left_ev_angstrom": 0.389, "quench_ps": 14.4, "structure_from_learned_potential": {"lattice_angstrom": [[10.88, 0.0, 0.0], [0.0, 10.88, 0.0], [0.0, 0.0, 31.684]], "sites_fractional": [["Si", 0.9654, 0.9934, 0.4219], ["Si", 0.2484, 0.2575, 0.4496], ["Si", 0.9842, 0.4788, 0.4322], ["Si", 0.2467, 0.7863, 0.4263], ["Si", 0.4728, 0.9753, 0.4279], ["Si", 0.7646, 0.2831, 0.4336], ["Si", 0.4565, 0.4726, 0.4415], ["Si", 0.7668, 0.779, 0.4285], ["Si", 0.1273, 0.363, 0.3889], ["Si", 0.3704, 0.13, 0.3876], ["Si", 0.1144, 0.8878, 0.3807], ["Si", 0.3578, 0.6168, 0.3924], ["Si", 0.6141, 0.3867, 0.3918], ["Si", 0.8543, 0.1368, 0.3844], ["Si", 0.6185, 0.873, 0.3842], ["Si", 0.869, 0.6194, 0.3889], ["Si", 0.9982, 0.2484, 0.344], ["Si", 0.2528, 0.0064, 0.3423], ["Si", 0.9951, 0.7443, 0.3437], ["Si", 0.2441, 0.4948, 0.3449], ["Si", 0.5023, 0.2515, 0.3458], ["Si", 0.7432, 0.9992, 0.3422], ["Si", 0.4912, 0.7394, 0.3457], ["Si", 0.7433, 0.4994, 0.345], ["Si", 0.125, 0.125, 0.3005], ["Si", 0.375, 0.375, 0.3005], ["Si", 0.125, 0.625, 0.3005], ["Si", 0.375, 0.875, 0.3005], ["Si", 0.625, 0.125, 0.3005], ["Si", 0.875, 0.375, 0.3005], ["Si", 0.625, 0.625, 0.3005], ["Si", 0.875, 0.875, 0.3005], ["Si", 0.0, 0.0, 0.2575], ["Si", 0.25, 0.25, 0.2575], ["Si", 0.0, 0.5, 0.2575], ["Si", 0.25, 0.75, 0.2575], ["Si", 0.5, 0.0, 0.2575], ["Si", 0.75, 0.25, 0.2575], ["Si", 0.5, 0.5, 0.2575], ["Si", 0.75, 0.75, 0.2575], ["Si", 0.125, 0.375, 0.2146], ["Si", 0.375, 0.125, 0.2146], ["Si", 0.125, 0.875, 0.2146], ["Si", 0.375, 0.625, 0.2146], ["Si", 0.625, 0.375, 0.2146], ["Si", 0.875, 0.125, 0.2146], ["Si", 0.625, 0.875, 0.2146], ["Si", 0.875, 0.625, 0.2146], ["Si", 0.0, 0.25, 0.1717], ["Si", 0.25, 0.0, 0.1717], ["Si", 0.0, 0.75, 0.1717], ["Si", 0.25, 0.5, 0.1717], ["Si", 0.5, 0.25, 0.1717], ["Si", 0.75, 0.0, 0.1717], ["Si", 0.5, 0.75, 0.1717], ["Si", 0.75, 0.5, 0.1717], ["Si", 0.125, 0.125, 0.1288], ["Si", 0.375, 0.375, 0.1288], ["Si", 0.125, 0.625, 0.1288], ["Si", 0.375, 0.875, 0.1288], ["Si", 0.625, 0.125, 0.1288], ["Si", 0.875, 0.375, 0.1288], ["Si", 0.625, 0.625, 0.1288], ["Si", 0.875, 0.875, 0.1288], ["Si", 0.997, 0.0046, 0.0852], ["Si", 0.2483, 0.2501, 0.0861], ["Si", 0.0023, 0.5094, 0.0839], ["Si", 0.2541, 0.7425, 0.0875], ["Si", 0.4965, 0.9981, 0.0867], ["Si", 0.7576, 0.2469, 0.0854], ["Si", 0.5025, 0.4997, 0.0849], ["Si", 0.7538, 0.7513, 0.0837], ["Si", 0.1354, 0.3875, 0.0447], ["Si", 0.3547, 0.1076, 0.0447], ["Si", 0.1002, 0.8456, 0.0502], ["Si", 0.3747, 0.6209, 0.0419], ["Si", 0.6338, 0.3756, 0.0444], ["Si", 0.8859, 0.1334, 0.0374], ["Si", 0.6188, 0.8703, 0.0437], ["Si", 0.9318, 0.6864, 0.0437], ["Si", 0.0043, 0.2966, 0.9964], ["Si", 0.2426, 0.9494, 0.0033], ["Si", 0.0077, 0.707, 0.9744], ["Si", 0.2308, 0.5231, 0.9946], ["Si", 0.5102, 0.223, 0.0123], ["Si", 0.7231, 0.0174, 0.0046], ["Si", 0.47, 0.7708, 0.9992], ["Si", 0.7582, 0.4276, 0.9831], ["N", 0.4276, 0.8367, 0.8022], ["O", 0.1653, 0.8085, 0.4711], ["O", 0.2729, 0.1436, 0.915], ["O", 0.9124, 0.0901, 0.9249], ["Sn", 0.291, 0.2154, 0.7727], ["Nb", 0.0849, 0.0906, 0.9213], ["Nb", 0.2522, 0.8968, 0.8287], ["Sn", 0.0766, 0.3068, 0.68], ["O", 0.2549, 0.4588, 0.8655], ["N", 0.7123, 0.113, 0.7705], ["N", 0.7008, 0.7628, 0.477], ["Sn", 0.8351, 0.964, 0.7887], ["O", 0.147, 0.3167, 0.4818], ["O", 0.1537, 0.477, 0.6814], ["O", 0.607, 0.4383, 0.8922], ["O", 0.025, 0.8701, 0.5327], ["Sn", 0.7069, 0.5729, 0.7363], ["Nb", 0.9986, 0.6208, 0.6629], ["N", 0.6537, 0.0532, 0.5568], ["N", 0.1358, 0.632, 0.977], ["O", 0.7261, 0.559, 0.9611], ["N", 0.0472, 0.1193, 0.5459], ["N", 0.128, 0.3113, 0.7874], ["N", 0.2411, 0.6214, 0.7781], ["O", 0.8292, 0.9335, 0.8614], ["Sn", 0.3888, 0.7183, 0.7515], ["O", 0.3406, 0.3919, 0.7936], ["N", 0.4188, 0.3482, 0.6808], ["N", 0.4844, 0.6216, 0.86], ["O", 0.2866, 0.0894, 0.8232], ["Nb", 0.6971, 0.2426, 0.8157], ["O", 0.2236, 0.6674, 0.5424], ["N", 0.1528, 0.7614, 0.8428], ["O", 0.4639, 0.287, 0.9693], ["O", 0.5772, 0.3576, 0.8119], ["O", 0.6714, 0.8723, 0.7924], ["O", 0.1142, 0.6925, 0.6278], ["O", 0.8793, 0.8785, 0.4374], ["N", 0.5131, 0.028, 0.6475], ["O", 0.3665, 0.8712, 0.4365], ["O", 0.6229, 0.5165, 0.6576], ["O", 0.518, 0.864, 0.7199], ["Nb", 0.3394, 0.7793, 0.5613], ["N", 0.3995, 0.5215, 0.6028], ["N", 0.5821, 0.093, 0.91], ["O", 0.044, 0.5709, 0.4674], ["O", 0.7295, 0.6058, 0.8082], ["Sn", 0.4154, 0.0948, 0.8747], ["O", 0.0136, 0.0654, 0.4652], ["O", 0.516, 0.7521, 0.5515], ["N", 0.0885, 0.2594, 0.9538], ["O", 0.9495, 0.8242, 0.7987], ["O", 0.9119, 0.3384, 0.5514], ["Sn", 0.3893, 0.3333, 0.5837], ["O", 0.6694, 0.3787, 0.728], ["O", 0.5906, 0.7632, 0.6344], ["O", 0.542, 0.1, 0.8264], ["Nb", 0.874, 0.4879, 0.5789], ["O", 0.6682, 0.7572, 0.8767], ["N", 0.0072, 0.5744, 0.7843], ["O", 0.2945, 0.4553, 0.9547], ["O", 0.3609, 0.9161, 0.8807], ["O", 0.899, 0.6443, 0.8693], ["Sn", 0.3649, 0.141, 0.6796], ["O", 0.4333, 0.2566, 0.5293], ["O", 0.9436, 0.2929, 0.7215], ["O", 0.5096, 0.7093, 0.9528], ["Sn", 0.3315, 0.5173, 0.6657], ["Nb", 0.472, 0.8565, 0.6618], ["Nb", 0.6435, 0.1101, 0.6194], ["O", 0.708, 0.2182, 0.4758], ["Nb", 0.6164, 0.862, 0.5117], ["O", 0.1969, 0.8901, 0.771], ["N", 0.893, 0.3599, 0.4541], ["N", 0.7396, 0.9766, 0.535], ["Sn", 0.0679, 0.6941, 0.5123], ["O", 0.0886, 0.221, 0.8734], ["N", 0.3305, 0.8107, 0.6181], ["Sn", 0.3168, 0.7554, 0.9195], ["Sn", 0.9094, 0.9867, 0.5642], ["N", 0.4319, 0.1307, 0.7408], ["N", 0.3534, 0.8618, 0.9819], ["O", 0.2081, 0.3561, 0.5722], ["O", 0.7484, 0.9571, 0.9584], ["O", 0.7349, 0.3067, 0.9546], ["O", 0.3687, 0.3481, 0.4481], ["N", 0.8165, 0.0164, 0.62], ["Sn", 0.1255, 0.2174, 0.599], ["Nb", 0.1897, 0.8264, 0.664], ["O", 0.2643, 0.1149, 0.4679], ["O", 0.7662, 0.1865, 0.8675], ["Sn", 0.2299, 0.3285, 0.9139], ["Nb", 0.5905, 0.7226, 0.8231], ["Sn", 0.5826, 0.2779, 0.9221], ["O", 0.1443, 0.9974, 0.9683], ["N", 0.9287, 0.4742, 0.6343], ["Nb", 0.9991, 0.2552, 0.8234], ["O", 0.301, 0.9522, 0.6828], ["Nb", 0.1699, 0.4793, 0.8092], ["Nb", 0.8901, 0.5312, 0.8248], ["O", 0.4209, 0.2925, 0.8825], ["O", 0.5619, 0.2714, 0.6085], ["Sn", 0.4455, 0.444, 0.8446], ["N", 0.7072, 0.2071, 0.6668], ["O", 0.2941, 0.931, 0.5378], ["N", 0.3568, 0.6951, 0.6883], ["N", 0.8677, 0.7296, 0.6624], ["Sn", 0.985, 0.2554, 0.5], ["O", 0.9046, 0.4138, 0.9941], ["O", 0.9726, 0.7924, 0.9357], ["O", 0.9567, 0.0999, 0.8034], ["Sn", 0.5253, 0.9935, 0.7729], ["Sn", 0.8031, 0.1825, 0.7194], ["Sn", 0.8914, 0.9093, 0.6656], ["N", 0.0924, 0.7405, 0.7089], ["Nb", 0.5937, 0.3557, 0.6743], ["Sn", 0.9826, 0.8111, 0.8695], ["O", 0.2077, 0.2045, 0.7104], ["Sn", 0.5686, 0.606, 0.6028], ["O", 0.6131, 0.1181, 0.0009], ["O", 0.0977, 0.9696, 0.8762], ["O", 0.3057, 0.1808, 0.6189], ["Sn", 0.1567, 0.9982, 0.503], ["Sn", 0.617, 0.6137, 0.9129], ["N", 0.5361, 0.9936, 0.4773], ["O", 0.708, 0.5343, 0.5731], ["Nb", 0.7543, 0.0351, 0.9033], ["O", 0.5407, 0.6246, 0.7678], ["O", 0.8717, 0.9982, 0.7207], ["O", 0.0669, 0.9408, 0.6465], ["O", 0.9524, 0.6181, 0.5523], ["O", 0.5026, 0.5389, 0.4816], ["N", 0.8396, 0.35, 0.8101], ["Nb", 0.0974, 0.7339, 0.77], ["O", 0.0288, 0.437, 0.8499], ["Sn", 0.5673, 0.1555, 0.5095]]}, "structure_after_r2scan": {"lattice_angstrom": [[10.88, 0.0, 0.0], [0.0, 10.88, 0.0], [0.0, 0.0, 31.684]], "sites_fractional": [["Si", 0.9743, 0.9905, 0.4216], ["Si", 0.2525, 0.2644, 0.4509], ["Si", 0.9934, 0.4738, 0.4318], ["Si", 0.2566, 0.7847, 0.4242], ["Si", 0.486, 0.9691, 0.4284], ["Si", 0.7723, 0.2804, 0.4342], ["Si", 0.4649, 0.4731, 0.4398], ["Si", 0.7772, 0.776, 0.4271], ["Si", 0.1349, 0.3577, 0.3893], ["Si", 0.3944, 0.1169, 0.3836], ["Si", 0.121, 0.8868, 0.3803], ["Si", 0.3616, 0.6151, 0.3921], ["Si", 0.6232, 0.3882, 0.3927], ["Si", 0.8586, 0.1343, 0.3859], ["Si", 0.626, 0.8682, 0.3831], ["Si", 0.8759, 0.6159, 0.3882], ["Si", 0.9995, 0.2479, 0.3446], ["Si", 0.2547, 0.0073, 0.3418], ["Si", 0.9982, 0.7454, 0.3434], ["Si", 0.2461, 0.4945, 0.345], ["Si", 0.5098, 0.258, 0.3454], ["Si", 0.7462, 0.0006, 0.3424], ["Si", 0.4921, 0.7392, 0.3453], ["Si", 0.7464, 0.5, 0.3445], ["Si", 0.125, 0.125, 0.3005], ["Si", 0.375, 0.375, 0.3005], ["Si", 0.125, 0.625, 0.3005], ["Si", 0.375, 0.875, 0.3005], ["Si", 0.625, 0.125, 0.3005], ["Si", 0.875, 0.375, 0.3005], ["Si", 0.625, 0.625, 0.3005], ["Si", 0.875, 0.875, 0.3005], ["Si", 0.0, 0.0, 0.2575], ["Si", 0.25, 0.25, 0.2575], ["Si", 0.0, 0.5, 0.2575], ["Si", 0.25, 0.75, 0.2575], ["Si", 0.5, 0.0, 0.2575], ["Si", 0.75, 0.25, 0.2575], ["Si", 0.5, 0.5, 0.2575], ["Si", 0.75, 0.75, 0.2575], ["Si", 0.125, 0.375, 0.2146], ["Si", 0.375, 0.125, 0.2146], ["Si", 0.125, 0.875, 0.2146], ["Si", 0.375, 0.625, 0.2146], ["Si", 0.625, 0.375, 0.2146], ["Si", 0.875, 0.125, 0.2146], ["Si", 0.625, 0.875, 0.2146], ["Si", 0.875, 0.625, 0.2146], ["Si", 0.0, 0.25, 0.1717], ["Si", 0.25, 0.0, 0.1717], ["Si", 0.0, 0.75, 0.1717], ["Si", 0.25, 0.5, 0.1717], ["Si", 0.5, 0.25, 0.1717], ["Si", 0.75, 0.0, 0.1717], ["Si", 0.5, 0.75, 0.1717], ["Si", 0.75, 0.5, 0.1717], ["Si", 0.125, 0.125, 0.1288], ["Si", 0.375, 0.375, 0.1288], ["Si", 0.125, 0.625, 0.1288], ["Si", 0.375, 0.875, 0.1288], ["Si", 0.625, 0.125, 0.1288], ["Si", 0.875, 0.375, 0.1288], ["Si", 0.625, 0.625, 0.1288], ["Si", 0.875, 0.875, 0.1288], ["Si", 0.9946, 0.0061, 0.0853], ["Si", 0.248, 0.2505, 0.0862], ["Si", 0.0029, 0.5083, 0.0841], ["Si", 0.2531, 0.7441, 0.0885], ["Si", 0.496, 0.9975, 0.0869], ["Si", 0.7554, 0.2474, 0.0832], ["Si", 0.5045, 0.4977, 0.0843], ["Si", 0.7541, 0.752, 0.0833], ["Si", 0.133, 0.3842, 0.0437], ["Si", 0.3489, 0.1024, 0.0452], ["Si", 0.0979, 0.8459, 0.052], ["Si", 0.3745, 0.6219, 0.0435], ["Si", 0.6272, 0.3709, 0.0399], ["Si", 0.8844, 0.131, 0.0348], ["Si", 0.6167, 0.87, 0.0433], ["Si", 0.9353, 0.6881, 0.0441], ["Si", 0.006, 0.2915, 0.9946], ["Si", 0.2332, 0.9471, 0.0038], ["Si", 0.0023, 0.6852, 0.9741], ["Si", 0.2342, 0.5238, 0.9978], ["Si", 0.5013, 0.2114, 0.0101], ["Si", 0.7198, 0.0138, 0.0028], ["Si", 0.4647, 0.7713, 0.0011], ["Si", 0.7596, 0.4239, 0.9787], ["N", 0.4442, 0.8337, 0.8007], ["O", 0.1728, 0.8043, 0.4687], ["O", 0.2643, 0.1337, 0.907], ["O", 0.9014, 0.0669, 0.9228], ["Sn", 0.3053, 0.2103, 0.7681], ["Nb", 0.0742, 0.0862, 0.9199], ["Nb", 0.2634, 0.8905, 0.824], ["Sn", 0.084, 0.3089, 0.6743], ["O", 0.2655, 0.4414, 0.8681], ["N", 0.7205, 0.0977, 0.766], ["N", 0.7093, 0.762, 0.4751], ["Sn", 0.8459, 0.9516, 0.7886], ["O", 0.1618, 0.3166, 0.4876], ["O", 0.1771, 0.4694, 0.681], ["O", 0.5639, 0.4414, 0.9057], ["O", 0.0426, 0.8595, 0.5324], ["Sn", 0.7055, 0.5783, 0.7386], ["Nb", 0.0241, 0.6116, 0.6611], ["N", 0.674, 0.0446, 0.5544], ["N", 0.142, 0.6315, 0.9759], ["O", 0.7364, 0.5586, 0.9571], ["N", 0.0755, 0.1082, 0.5443], ["N", 0.1452, 0.3013, 0.7845], ["N", 0.2517, 0.6011, 0.7786], ["O", 0.854, 0.9136, 0.8561], ["Sn", 0.3879, 0.7135, 0.752], ["O", 0.3596, 0.3774, 0.796], ["N", 0.4311, 0.341, 0.6605], ["N", 0.4997, 0.6175, 0.8584], ["O", 0.2849, 0.0758, 0.8161], ["Nb", 0.7045, 0.2284, 0.8135], ["O", 0.2448, 0.6559, 0.5389], ["N", 0.1498, 0.7616, 0.8352], ["O", 0.4437, 0.2555, 0.9643], ["O", 0.6, 0.3548, 0.8243], ["O", 0.6826, 0.866, 0.7919], ["O", 0.1504, 0.6725, 0.627], ["O", 0.8899, 0.8738, 0.4364], ["N", 0.5351, 0.0182, 0.6441], ["O", 0.3743, 0.8712, 0.4362], ["O", 0.6559, 0.4904, 0.6513], ["O", 0.5376, 0.8623, 0.7176], ["Nb", 0.3648, 0.7604, 0.5597], ["N", 0.4235, 0.5302, 0.5973], ["N", 0.5874, 0.0776, 0.9047], ["O", 0.0545, 0.567, 0.4662], ["O", 0.7401, 0.6022, 0.8072], ["Sn", 0.4174, 0.084, 0.87], ["O", 0.0269, 0.0584, 0.4653], ["O", 0.5441, 0.7455, 0.5517], ["N", 0.0937, 0.254, 0.9509], ["O", 0.958, 0.8121, 0.7832], ["O", 0.9327, 0.325, 0.5528], ["Sn", 0.4138, 0.3268, 0.5885], ["O", 0.6393, 0.3904, 0.7308], ["O", 0.6123, 0.7493, 0.6356], ["O", 0.5364, 0.1036, 0.8197], ["Nb", 0.9012, 0.4732, 0.5806], ["O", 0.6633, 0.7779, 0.8806], ["N", 0.0131, 0.5581, 0.7791], ["O", 0.3068, 0.4573, 0.9585], ["O", 0.3649, 0.9059, 0.8753], ["O", 0.9156, 0.6349, 0.8651], ["Sn", 0.375, 0.1272, 0.6748], ["O", 0.4426, 0.2546, 0.5308], ["O", 0.959, 0.274, 0.7173], ["O", 0.5003, 0.7039, 0.9551], ["Sn", 0.3442, 0.5201, 0.6592], ["Nb", 0.492, 0.8482, 0.6601], ["Nb", 0.6663, 0.1032, 0.6174], ["O", 0.7124, 0.2228, 0.4771], ["Nb", 0.6349, 0.8612, 0.5118], ["O", 0.2359, 0.8524, 0.7637], ["N", 0.9037, 0.3549, 0.4539], ["N", 0.7632, 0.9761, 0.5315], ["Sn", 0.0864, 0.6859, 0.5116], ["O", 0.0516, 0.189, 0.8676], ["N", 0.3521, 0.8049, 0.6158], ["Sn", 0.3, 0.7531, 0.9256], ["Sn", 0.9318, 0.9833, 0.5611], ["N", 0.447, 0.1305, 0.7353], ["N", 0.3464, 0.8603, 0.9824], ["O", 0.2331, 0.3549, 0.5812], ["O", 0.7403, 0.9428, 0.9574], ["O", 0.7387, 0.3047, 0.9483], ["O", 0.3783, 0.3447, 0.4455], ["N", 0.8402, 0.0146, 0.617], ["Sn", 0.1501, 0.2008, 0.5979], ["Nb", 0.2111, 0.8144, 0.6625], ["O", 0.2732, 0.1164, 0.4627], ["O", 0.7708, 0.1451, 0.8589], ["Sn", 0.2604, 0.3151, 0.9228], ["Nb", 0.5976, 0.7224, 0.8238], ["Sn", 0.5822, 0.2611, 0.9221], ["O", 0.1388, 0.9948, 0.9675], ["N", 0.9618, 0.4496, 0.6369], ["Nb", 0.004, 0.2407, 0.8163], ["O", 0.3202, 0.9414, 0.6814], ["Nb", 0.1855, 0.4612, 0.8101], ["Nb", 0.9009, 0.519, 0.8214], ["O", 0.4279, 0.2726, 0.8813], ["O", 0.5918, 0.2545, 0.6011], ["Sn", 0.4523, 0.4375, 0.8491], ["N", 0.7215, 0.2038, 0.6681], ["O", 0.3189, 0.9083, 0.5326], ["N", 0.3737, 0.6903, 0.6877], ["N", 0.8931, 0.7135, 0.6495], ["Sn", 0.999, 0.2455, 0.4989], ["O", 0.9061, 0.4077, 0.9893], ["O", 0.9684, 0.7758, 0.936], ["O", 0.9689, 0.0901, 0.7888], ["Sn", 0.541, 0.9883, 0.7682], ["Sn", 0.8273, 0.1531, 0.7167], ["Sn", 0.9093, 0.8923, 0.6592], ["N", 0.1051, 0.7267, 0.7053], ["Nb", 0.6097, 0.3452, 0.676], ["Sn", 0.9985, 0.7986, 0.8728], ["O", 0.2229, 0.2055, 0.7043], ["Sn", 0.5985, 0.5967, 0.6012], ["O", 0.6114, 0.1166, 0.9948], ["O", 0.1076, 0.9541, 0.8797], ["O", 0.3235, 0.1452, 0.6132], ["Sn", 0.18, 0.9879, 0.5004], ["Sn", 0.6128, 0.6204, 0.9149], ["N", 0.5482, 0.9916, 0.4774], ["O", 0.7409, 0.5328, 0.5709], ["Nb", 0.7494, 0.9987, 0.9], ["O", 0.5434, 0.6243, 0.7691], ["O", 0.8786, 0.9738, 0.714], ["O", 0.0871, 0.9251, 0.6431], ["O", 0.988, 0.5961, 0.5544], ["O", 0.506, 0.5378, 0.4811], ["N", 0.8462, 0.3366, 0.8056], ["Nb", 0.1002, 0.7151, 0.7683], ["O", 0.0383, 0.4231, 0.8461], ["Sn", 0.5755, 0.1525, 0.5105]]}, "definitions": "The barrier for holes is the channel's valence edge less the insulator's, and that for electrons is the insulator's conduction edge less the channel's. By our own rule, the glass's valence edge passes over one filled level for every 20 anions, which in oxides usually puts it 0.2 to 0.7 eV under the highest, and with nitrogen can put it further. Its conduction edge passes over up to as many empty levels that are spread over fewer than ten atoms.", "notes_on_the_results": {"why_null": "Most of this design's stacks have no gap, so charge can cross their interfaces and pin the line-up. The mean barriers are left null, as are those of each stack with no gap."}, "run_times": ["r²SCAN and HSE06 on the channel's crystal in our DFT code (8 atoms): 26 s on 16 vCPUs (Intel Xeon).", "melt, quench and vibrations of the glass with PET-MAD, 6 runs (108 atoms): 4,852 to 5,040 s each on 4 vCPUs (AMD EPYC).", "r²SCAN relaxation of the glass in our DFT code, 5 runs (108 atoms): 619 to 843 s each on 16 vCPUs (AMD EPYC, Intel Xeon).", "levels of the glass in our DFT code, once with HSE06 and twice with dielectric-dependent PBE0, 5 runs (108 atoms): 309 to 1,122 s each on 16 vCPUs (AMD EPYC, Intel Xeon).", "r²SCAN relaxation of the glass in our DFT code, with no result: 568 s on 16 vCPUs (AMD EPYC).", "melt and quench of the insulator on the channel with PET-MAD, 10 runs (224 atoms): 521 to 1,847 s each on 16 vCPUs (AMD EPYC, Intel Xeon).", "r²SCAN relaxation of the stack in our DFT code, 10 runs (224 atoms): 160 to 383 s each on 16 vCPUs (AMD EPYC, Intel Xeon)."]}